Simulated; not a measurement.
{"formula": "Cs2TeI6", "space_group": "Fm-3m", "property": "infrared spectrum", "method": {"name": "r²SCAN+rVV10, from the harmonic vibrations at Γ and the Born charges, with the response to a field in r²SCAN", "program": "dft", "known_error": "In our tests of r²SCAN on 200 measured infrared and Raman lines of 41 crystals, half of the frequencies were within 1.6% and nine in ten within 7%, soft ones worst, but no intensity was compared with a measurement."}, "notes": ["By symmetry, the optical modes are A1g + Eg + 2T2g, seen in Raman spectra alone; 3T1u, seen in infrared spectra alone; and T1g + T2u, seen in neither.", "Only a few kinds of bond are examined in naming a mode's motion, so it may also stretch others.", "The lines are at their harmonic, transverse frequencies. Stability away from Γ wasn't calculated. Intensities are areas, averaged over directions and for a mole of the formula as it's written. A relative one has the largest as 100, and is null where symmetry forbids the line. Only the main shares of the kinetic energy are given.", "The values leave out spin–orbit coupling.", "The remaining notes are on the crystal's structure and ground state.", "The gap of a halide in r²SCAN+rVV10 is typically 25 to 35% too narrow, by our tests.", "With spin–orbit coupling a gap in r²SCAN+rVV10 is usually too narrow, so it needn't be nearer the real one than the gap without."], "caution": "Some of these results are doubtful; see the notes after them.", "values": {"infrared_active_lines": 3, "strongest_line_cm-1": 160, "its_intensity_km_per_mol": 781, "total_intensity_km_per_mol": 887, "highest_polar_longitudinal_frequency_cm-1": 179, "lines": [{"frequency_cm-1": 16, "symmetry": "T1g", "relative_intensity": null, "raman_active": false, "kinetic_energy": "I 100%", "motion": "turns TeI₆ groups"}, {"frequency_cm-1": 38, "symmetry": "T2g", "relative_intensity": null, "raman_active": true, "kinetic_energy": "Cs 92%"}, {"frequency_cm-1": 43, "symmetry": "T1u", "relative_intensity": 13, "raman_active": false, "kinetic_energy": "Cs 73%, I 20%"}, {"frequency_cm-1": 47, "symmetry": "T2u", "relative_intensity": null, "raman_active": false, "kinetic_energy": "I 100%", "motion": "bends TeI₆ groups"}, {"frequency_cm-1": 68, "symmetry": "T2g", "relative_intensity": null, "raman_active": true, "kinetic_energy": "I 92%", "motion": "bends TeI₆ groups"}, {"frequency_cm-1": 69, "symmetry": "T1u", "relative_intensity": 0, "raman_active": false, "kinetic_energy": "I 87%", "motion": "bends TeI₆ groups"}, {"frequency_cm-1": 110, "symmetry": "Eg", "relative_intensity": null, "raman_active": true, "kinetic_energy": "I 100%", "motion": "stretches Te–I antisymmetrically"}, {"frequency_cm-1": 127, "symmetry": "A1g", "relative_intensity": null, "raman_active": true, "kinetic_energy": "I 100%", "motion": "stretches Te–I symmetrically"}, {"frequency_cm-1": 160, "symmetry": "T1u", "relative_intensity": 100, "raman_active": false, "kinetic_energy": "Te 73%, I 27%", "motion": "stretches Te–I antisymmetrically"}]}, "structure": {"cell": {"a": 11.683}, "sites": [["Cs", "8c", 0.25, 0.25, 0.25], ["Te", "4a", 0, 0, 0], ["I", "24e", 0.252, 0, 0]], "relaxed_in": "r²SCAN+rVV10", "starting_structure": "a calculated one from the Materials Project"}, "ground_state": {"method": "r²SCAN+rVV10", "program": "dft", "energy_above_hull_meV_per_atom": 0, "magnetic_order": "none"}, "notes_on_the_results": {"notes": ["The Born charges, as means over directions and each element's atoms, are 1.34 for Cs, 4.44 for Te and −1.19 for I. A line's dipole needn't follow from the mean Born charges, since their principal values run from −2.71 to −0.42 for I. A flat surface's strongest phonon polariton, at which the permittivity is −1, lies at 176 cm⁻¹.", "The lowest vibration at Γ, at 16 cm⁻¹, is too near zero to tell whether the crystal would distort."]}, "run_times": {"this_property": ["r²SCAN+rVV10 finite-difference Γ-point phonons with their ground state (9 atoms, 4×4×4 k-mesh): 56 s on 4 vCPUs (AMD EPYC 9R45).", "r²SCAN DFPT permittivity and Born charges with their ground state (9 atoms, 4×4×4 k-mesh, further k-points of its own for the field's response): 16 s on 16 vCPUs (Intel Xeon).", "Together these used 8.0 vCPU-minutes."]}}